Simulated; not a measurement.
{"formula": "Rb3Y3PuO8", "space_group": "R-3m", "property": "Bader charges", "method": {"name": "r²SCAN+U (U = 1 eV on Pu), with Bader's analysis of the density", "program": "our DFT code", "known_error": "In our tests on over 100 crystals, our DFT code's and VASP's mean charges of an element differed by 0.01 e in the median, and by about 0.3 e at most, in perchlorates, where our DFT code's match a calculation with all the electrons."}, "notes": ["Sites are numbered by element in the order of the structure's list, and are given only where an element's atoms differ by 0.05 e or more.", "A Bader charge is not an oxidation state: in a salt it's usually smaller, and in an alloy it also counts how the atoms share the space.", "Our own script averages the atoms' charges, and gives any maximum of the density on a bond between two like atoms of a non-metal or metalloid to those atoms.", "The values leave out spin–orbit coupling.", "The remaining notes are on the crystal's structure and ground state.", "With spin–orbit coupling a gap in r²SCAN+U is usually too narrow, so it needn't be nearer the real one than the gap without.", "r²SCAN+U can choose the wrong magnetic order, or give one to a crystal that really has none."], "caution": "The crystal's structure or ground state is in some doubt; see the notes after the results.", "values": {"mean_charges_e": {"Rb": 0.83, "Y": 2.19, "Pu": 2.33, "O": -1.42}, "charges_of_unlike_sites_e": {"O1": -1.49, "O2": -1.4}, "mean_basin_volumes_Å3": {"Rb": 24.9, "Y": 13.0, "Pu": 16.4, "O": 17.2}}, "structure": {"cell": {"a": 6.967, "c": 19.733}, "sites": [["Rb", "9d", 0.5, 0, 0.5], ["Y", "9e", 0.5, 0, 0], ["Pu", "3a", 0, 0, 0], ["O", "6c", 0, 0, 0.276], ["O", "18h", 0.163, 0.837, 0.055]], "relaxed_in": "r²SCAN+U (U = 1 eV on Pu)", "starting_structure": "a calculated one from the Alexandria database"}, "ground_state": {"method": "r²SCAN+U", "program": "our DFT code", "energy_above_hull_meV_per_atom": 33, "magnetic_order": "ferromagnetic", "kind_of_order_is_decided_in_this_method": false}, "notes_on_the_results": {"notes": ["The basins leave out 3% of the cell, where the density is under 0.001 electrons per bohr³.", "The remaining notes are on the crystal's structure and ground state.", "The ground state's moments on plutonium are the spins alone, without the orbital moments that spin–orbit coupling brings. The real moments on plutonium, and their order, may be quite different, or they may vanish.", "The magnetic order is undecided, since the lowest states are too close to rank with confidence."]}, "run_times": {"this_property": ["Our DFT code, r²SCAN+U single point with Bader charges (15 atoms, 162 k-points, spin-polarised): 25 s on 16 vCPUs (AMD EPYC)."]}}